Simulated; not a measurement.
{"film": "organosilicate glass (SiCOH) with one methyl group to three Si", "guest": "In", "method": "Plane-wave PAW DFT in our DFT code, at Γ, in fixed periodic cells with one added atom of the guest. Many starts were proposed by a learned potential, and r²SCAN found every structure here, with a cutoff of 330 eV, coarse grids and a held total spin. Energies are single points at those structures, with a free spin and the program's search for lower electronic states, in r²SCAN, r²SCAN+rVV10 and PBEsol at 570 eV, and in HSE06 and DD-PBE0 at 510 eV. (The cutoffs are smooth, and the program's warnings quote their upper ends, 10% higher.) Another method may prefer another site, spin or path than r²SCAN's. DD-PBE0 is PBE0 with 1/ε∞ of exact exchange, here 0.48. A full shell with a wide gap was tested for a magnetic state only in r²SCAN. There is no spin–orbit coupling, and no thermal or zero-point term. A cell's highest filled and lowest empty Kohn–Sham levels are given where they lie at the guest, shifted for its images, which can put them outside the gap.", "cells": "The film is modelled by 5 periodic cells, with no surface, which were chosen from 12 for a low energy and a wide gap. Each was built from chosen groups, with no dangling bond, by Wooten, Winer and Weaire's bond switching on our own rough springs, at a chosen 1.72 g/cm³, so its chemistry is assumed, and a deposited film has more defects. The learned potential PET-MAD-S 1.6 then relaxed each, with or without a brief anneal, and kept whichever of 60 or more local disturbances lowered it, and r²SCAN+rVV10 relaxed it to zero stress. This record uses 3 of them.", "check_against_measurements": "We found no measured energy of solution or charge level to check these against. Ten ions' bonds in silica, two silicate glasses and As₂Se₃ were a mean of 3.7% from those in X-ray absorption, and mostly too long, which missed our mark of 3%. The measured ions have compensating charges nearby, which these lack, and six are in a glass of another composition.", "known_errors": "Cells scatter by a median 0.14 eV, and in 10 trials another seed's first search moved the stablest energy by a mean of 0.15 eV (each about 6% of a typical one), and at worst by 0.65 eV. In cells four times as large, 9 energies at charge +1 moved by a mean of 0.02 eV (about 1%), 16 at +2 by 0.10 eV (2%), and 10 at higher charges by 0.25 eV (5%), and at worst by 0.53 eV. About a tenth of charged sites have a potential that is centred away from the guest, and can be further off. VASP's r²SCAN, at the same structures, differed from 21 energies of solution by a mean of 0.04 eV (1.5%). A search twice as hard found a site over 0.1 eV lower for 16 of 81 charges, and ended that much higher for 3. Real films have rarer and deeper sites, and other defects, than a few small cells do, and their density may differ.", "film_alone": {"atoms_in_a_cell": {"Si": 30, "C": 10, "O": 55, "H": 30}, "density_g_per_cm3": 1.79, "r²SCAN_permittivity_at_Γ_as_a_median_of_three_cells": {"static": 3.27, "optical": 2.07}, "gap_at_Γ_eV": {"r²SCAN": 6.36, "r²SCAN+rVV10": 6.22, "PBEsol": 5.68, "HSE06": 7.25, "DD-PBE0": 10.12}}, "definitions": "An energy of solution is that of moving one atom from its own crystal (tetragonal In, relaxed in each semilocal method on a dense mesh), or from the vacuum, to the lowest site found in a cell. Any electrons go to or from the middle of that method's gap. A real contact sets another Fermi level, and each eV higher adds the charge × 1 eV, so a negative energy needn't mean that the metal dissolves. A charge is the whole cell's, and needn't be the guest's oxidation state. Its images are corrected by Kumagai and Oba's scheme. Charges from 0 to +2 were tried. A learned potential relaxed over 100 starts in a cell, in its voids and its bonds, and at each charge r²SCAN relaxed the lowest few and some others. The guest replaces no atom, so a slow reaction with the film could end lower. A charge has values only if r²SCAN leaves no loose electron, hole or spin in the film in at least half of the cells, though the film's own bonds may take up or give a pair of electrons. A level under 0 or over the gap lies in a band. Two of the film's atoms count as bonded up to 0.33 Å over their covalent radii's sum, unless both are Si, Ge, B or P and they share two or more N, O or C neighbours. A bond is listed as broken or made only if their distance also changes by over 0.5 Å, and a metal's contacts with metals, Si or Ge aren't listed.", "stablest_charge_at_mid-gap": {"r²SCAN": "+1", "r²SCAN+rVV10": "+1", "PBEsol": "+1", "HSE06": "+1", "DD-PBE0": "+1"}, "its_mean_energy_of_solution_eV": {"from_its_crystal": {"r²SCAN": 0.82, "r²SCAN+rVV10": 0.7, "PBEsol": 0.98}, "from_the_free_atom": {"r²SCAN": -1.58, "r²SCAN+rVV10": -1.94, "PBEsol": -1.74, "HSE06": -1.65, "DD-PBE0": -1.89}}, "references'_moments_μB": {"the_free_atom": 1.0}, "mean_charge_levels_over_the_valence_edge_eV": {"r²SCAN": {"+2/+1": -0.32, "+1/0": 4.47}, "r²SCAN+rVV10": {"+2/+1": -0.27, "+1/0": 4.46}, "PBEsol": {"+2/+1": -0.56, "+1/0": 4.28}, "HSE06": {"+2/+1": 0.22, "+1/0": 5.21}, "DD-PBE0": {"+2/+1": 2.06, "+1/0": 6.93}}, "methods_agree_on": {"the_stablest_charge": true, "the_sign_from_its_crystal": true, "the_sign_from_the_free_atom": true}, "by_charge": {"0": {"mean_from_its_crystal_eV": {"r²SCAN": 2.11, "r²SCAN+rVV10": 2.05, "PBEsol": 2.41}, "mean_from_the_free_atom_eV": {"r²SCAN": -0.29, "r²SCAN+rVV10": -0.59, "PBEsol": -0.31, "HSE06": -0.06, "DD-PBE0": -0.02}, "r²SCAN_lowest_sites": {"cell 1": {"from_its_crystal_eV": 2.13, "film's_bonds_changed": "none", "neighbours_Å": "none (the nearest is O at 3.06)", "guest's_Bader_charge_e": 0.14, "cell's_moment_μB": 1.0, "guest's_Hirshfeld_moment_μB": 0.7, "highest_filled_level": {"over_the_film's_valence_edge_eV": 5.02, "share_on_the_guest": 0.58}, "lowest_empty_level": {"over_the_film's_valence_edge_eV": 5.85, "share_on_the_guest": 0.52}, "atoms_within_3.6_Å_of_the_guest_xyz": "O -0.28 -2.81 -1.16; H 2.53 1.58 0.70; H 1.61 -2.06 1.83; O -2.42 2.11 0.01; H 1.91 2.51 -0.67; H 1.29 -0.93 -3.12; O -3.47 -0.20 -0.59; C 2.47 2.58 0.26"}, "cell 2": {"from_its_crystal_eV": 2.18, "film's_bonds_changed": "none", "neighbours_Å": "none (the nearest is H at 2.76)", "guest's_Bader_charge_e": 0.17, "cell's_moment_μB": 1.0, "guest's_Hirshfeld_moment_μB": 0.65, "highest_filled_level": {"over_the_film's_valence_edge_eV": 5.15, "share_on_the_guest": 0.56}, "lowest_empty_level": {"over_the_film's_valence_edge_eV": 6.06, "share_on_the_guest": 0.5}, "atoms_within_3.6_Å_of_the_guest_xyz": "H -2.27 -1.07 -1.16; O 0.42 1.60 2.29; H -0.54 -1.08 -2.96; H 0.71 -2.19 -2.36; O -2.99 1.36 0.39; H 2.46 -2.20 0.32; O 2.19 2.49 -1.06; O 2.40 -0.06 2.54; O 2.22 0.38 -2.71"}, "cell 3": {"from_its_crystal_eV": 2.02, "film's_bonds_changed": "none", "neighbours_Å": "none (the nearest is O at 2.93)", "guest's_Bader_charge_e": 0.12, "cell's_moment_μB": 1.0, "guest's_Hirshfeld_moment_μB": 0.74, "highest_filled_level": {"over_the_film's_valence_edge_eV": 4.98, "share_on_the_guest": 0.64}, "lowest_empty_level": {"over_the_film's_valence_edge_eV": 5.72, "share_on_the_guest": 0.65}, "atoms_within_3.6_Å_of_the_guest_xyz": "O 2.63 -0.79 -1.01; O 1.11 -2.83 -1.68"}}}, "+1": {"mean_from_its_crystal_eV": {"r²SCAN": 0.82, "r²SCAN+rVV10": 0.7, "PBEsol": 0.98}, "mean_from_the_free_atom_eV": {"r²SCAN": -1.58, "r²SCAN+rVV10": -1.94, "PBEsol": -1.74, "HSE06": -1.65, "DD-PBE0": -1.89}, "r²SCAN_lowest_sites": {"cell 1": {"from_its_crystal_eV": 0.79, "charge_correction_in_that_eV": 0.5, "film's_bonds_changed": "none", "neighbours_Å": "none (the nearest is O at 2.76)", "guest's_Bader_charge_e": 0.91, "cell's_moment_μB": 0, "lowest_empty_level": {"over_the_film's_valence_edge_eV": 4.27, "share_on_the_guest": 0.58}, "atoms_within_3.6_Å_of_the_guest_xyz": "O 2.03 -0.23 -1.85; O -1.60 -2.27 0.50; O 0.40 -1.87 2.08; O 0.84 3.02 0.31; H -2.85 -0.27 -1.45; H -1.82 -1.42 -2.33; Si 2.60 -1.71 -1.50; O 3.03 -1.67 0.06; O 1.35 -2.71 -1.69; H -1.50 2.19 2.27; Si -0.99 -2.78 1.94; C -2.77 -1.29 -1.82; O 1.93 2.33 -1.95"}, "cell 2": {"from_its_crystal_eV": 0.8, "charge_correction_in_that_eV": 0.47, "film's_bonds_changed": "none", "neighbours_Å": "O 2.48", "guest's_Bader_charge_e": 0.89, "cell's_moment_μB": 0, "lowest_empty_level": {"over_the_film's_valence_edge_eV": 4.23, "share_on_the_guest": 0.57}, "atoms_within_3.6_Å_of_the_guest_xyz": "O -0.19 1.17 2.18; O 1.49 1.98 -1.15; O 1.71 -0.50 2.33; O 1.59 -0.07 -2.78; H -2.72 -1.42 -1.29; H 1.87 -2.75 0.23; H 3.00 -1.48 -0.30; Si 1.08 0.75 3.17; H -1.10 -1.59 -3.00; Si 2.38 1.27 -2.36"}, "cell 3": {"from_its_crystal_eV": 0.86, "charge_correction_in_that_eV": 0.5, "film's_bonds_changed": "none", "neighbours_Å": "O 2.59", "guest's_Bader_charge_e": 0.89, "cell's_moment_μB": 0, "lowest_empty_level": {"over_the_film's_valence_edge_eV": 4.46, "share_on_the_guest": 0.56}, "atoms_within_3.6_Å_of_the_guest_xyz": "O -0.96 0.98 2.20; O 1.50 0.42 2.26; O -0.33 2.94 -0.56; O 2.86 0.96 -1.08; H 2.38 -2.10 0.57; O -3.08 0.35 0.91; O 0.90 1.73 -2.61; H 1.11 -2.63 1.69; Si 0.43 1.44 2.98; Si -2.49 1.49 1.91; O 1.79 -0.70 -2.91; C 2.14 -2.29 1.62; Si 2.25 0.82 -2.60"}}}, "+2": {"mean_from_its_crystal_eV": {"r²SCAN": 4.32, "r²SCAN+rVV10": 4.09, "PBEsol": 4.38}, "mean_from_the_free_atom_eV": {"r²SCAN": 1.92, "r²SCAN+rVV10": 1.44, "PBEsol": 1.66, "HSE06": 1.76, "DD-PBE0": 1.11}, "r²SCAN_lowest_sites": {"cell 1": {"from_its_crystal_eV": 4.29, "charge_correction_in_that_eV": 1.82, "film's_bonds_changed": "none", "neighbours_Å": "O 2.24, O 2.24, O 2.31, O 2.36", "guest's_Bader_charge_e": 1.47, "cell's_moment_μB": 1.0, "guest's_Hirshfeld_moment_μB": 0.64, "highest_filled_level": {"over_the_film's_valence_edge_eV": -1.63, "share_on_the_guest": 0.47}, "lowest_empty_level": {"over_the_film's_valence_edge_eV": -0.22, "share_on_the_guest": 0.57}, "atoms_within_3.6_Å_of_the_guest_xyz": "O -0.85 1.07 -1.77; O 2.08 -0.82 -0.10; O -0.09 -1.25 -1.94; O 1.70 1.51 -0.63; H -1.31 -2.13 1.54; Si -0.74 -0.10 -2.95; Si 2.98 0.57 -0.21; O 1.26 -0.54 2.74; O 0.15 1.80 2.84; Si 2.36 -2.45 0.04; H -3.24 0.29 1.15; O 1.20 -3.16 -0.82; Si -1.19 2.73 -1.88; Si 1.45 3.17 -0.60; Si 0.18 -2.92 -2.06; H -1.94 2.98 0.44"}, "cell 2": {"from_its_crystal_eV": 4.19, "charge_correction_in_that_eV": 1.82, "film's_bonds_changed": "none", "neighbours_Å": "O 2.31, O 2.32, O 2.40, O 2.42, O 2.51", "guest's_Bader_charge_e": 1.48, "cell's_moment_μB": 1.0, "guest's_Hirshfeld_moment_μB": 0.55, "highest_filled_level": {"over_the_film's_valence_edge_eV": -0.57, "share_on_the_guest": 0.5}, "lowest_empty_level": {"over_the_film's_valence_edge_eV": 0.54, "share_on_the_guest": 0.52}, "atoms_within_3.6_Å_of_the_guest_xyz": "O 1.85 0.19 -1.38; O -1.56 -1.55 0.73; O 0.41 0.80 2.23; O 1.32 -1.99 -0.35; O -1.33 -1.20 -1.76; O -1.24 2.43 1.10; Si -2.52 -1.55 -0.66; Si 2.62 -1.28 -1.13; Si -0.02 2.42 2.14; Si 1.40 1.12 -2.70; O 0.05 0.43 -3.25; Si -1.04 -2.55 2.00; O -0.37 -1.53 3.08; O 1.09 2.59 -2.11; O -3.49 -0.26 -0.59; Si -0.86 -0.92 -3.34; Si 0.38 -0.20 3.57"}, "cell 3": {"from_its_crystal_eV": 4.48, "charge_correction_in_that_eV": 1.88, "film's_bonds_changed": "none", "neighbours_Å": "O 2.30, O 2.30, O 2.33, O 2.45, O 2.56", "guest's_Bader_charge_e": 1.46, "cell's_moment_μB": 1.0, "guest's_Hirshfeld_moment_μB": 0.6, "highest_filled_level": {"over_the_film's_valence_edge_eV": -0.98, "share_on_the_guest": 0.54}, "lowest_empty_level": {"over_the_film's_valence_edge_eV": 0.29, "share_on_the_guest": 0.55}, "atoms_within_3.6_Å_of_the_guest_xyz": "O -1.29 1.62 -0.99; O 1.77 -0.30 -1.43; O 0.45 -0.89 2.11; O 1.14 2.15 0.20; O -0.41 1.48 2.05; Si -0.69 0.07 2.88; O -0.09 0.48 -3.06; O -2.11 -0.44 2.29; Si -0.62 1.91 -2.51; Si 0.73 2.62 1.74; Si 1.22 -0.50 -3.02; Si 3.24 0.44 -1.00; O 3.41 0.23 0.58; Si -2.60 2.40 -0.21; Si 1.41 -2.25 2.39; O -3.26 1.30 0.73"}}}}, "run_times": ["the guest's starting places, by geometry alone, 3 runs: 12 s each on 4 vCPUs (AMD EPYC).", "relaxations with a learned potential, and not DFT, 18 runs (126 atoms): 5 to 29 s each on one shared H100.", "relaxations at each charge, in r²SCAN at the searches' cutoff, in our DFT code, 3 runs (126 atoms): 951 to 1,571 s each on 8 vCPUs (AMD EPYC, Intel Xeon).", "single points in r²SCAN, then r²SCAN+rVV10, then PBEsol, with the search for lower states, in our DFT code, 12 runs (125 to 126 atoms): 50 to 360 s each on 8 vCPUs (AMD EPYC, AMD EPYC 9755, Intel Xeon).", "single points in HSE06, then DD-PBE0, with the search for lower states, in our DFT code, 3 runs (125 atoms): 14 to 23 s each on one H200.", "single points in HSE06, then DD-PBE0, with the search for lower states, in our DFT code, 3 runs (126 atoms): 231 to 1,409 s each on 16 vCPUs (Intel Xeon).", "single points in HSE06, then DD-PBE0, with the search for lower states, in our DFT code, 6 runs (126 atoms): 16 to 31 s each on one H100.", "relaxations of the film with the guest taken out, in r²SCAN at the searches' cutoff, in our DFT code, 3 runs (125 atoms): 211 to 410 s each on 4 vCPUs (Intel Xeon).", "the free atom in r²SCAN, in our DFT code (1 atoms): 252 s on 8 vCPUs (AMD EPYC).", "the free atom in r²SCAN+rVV10, in our DFT code (1 atoms): 210 s on 8 vCPUs (AMD EPYC).", "the free atom in PBEsol, in our DFT code (1 atoms): 164 s on 8 vCPUs (AMD EPYC).", "the free atom in HSE06, in our DFT code (1 atoms): 143 s on 8 vCPUs (AMD EPYC).", "the free atom in DD-PBE0, in our DFT code (1 atoms): 190 s on 8 vCPUs (AMD EPYC).", "the guest's own crystal, relaxed in r²SCAN, in our DFT code (1 atoms): 46 s on 8 vCPUs (AMD EPYC).", "the guest's own crystal, relaxed in r²SCAN+rVV10, in our DFT code (1 atoms): 32 s on 8 vCPUs (AMD EPYC).", "the guest's own crystal, relaxed in PBEsol, in our DFT code (1 atoms): 26 s on 8 vCPUs (AMD EPYC)."]}